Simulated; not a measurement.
{"material": "amorphous SiO₂/largely crystalline HfO₂ with an oxide layer of 75% Zr and 25% Ga", "family": "dipole layers between amorphous silica and largely crystalline hafnia", "design": {"dopant": "Ga", "codopant": "Zr", "share": 75}, "added_cations_1e14_per_cm2": {"Ga": 1.81, "Zr": 5.44}, "method": "Learned potentials made this structure. NEP89 quenched the two films, and PET-MAD relaxed them, and then, with every mass set to 25 u, melted the middle of the stack at 5000 K, held it at 3200 K for 4.5 ps, cooled it to 1400 K in 9 ps and then to 100 K, and relaxed it. r²SCAN at 500 eV (PAW, Γ point, dipole correction) then relaxed it for up to 12 steps, towards 0.12 eV/Å. Atoms tagged 0 stayed where the potentials put them, and those tagged 2 moved as one body. The undoped stacks' and crystalline oxides' values were calculated beforehand in the DFT code, with the same PAW files. A threshold shift is the vacuum step of a blank, which is the same stack with a layer of HfO₂, less this stack's.", "check_against_measurements": "This method missed its check: for six elements, differences between mean shifts were 0.32 V off, where 0.25 was allowed and predicting no change gives 0.44. That supports a large change's direction, and not its size. The other quantities are unchecked. No measured shift was compared for Ga. No measured shift was compared for Zr.", "limits": "There is no silicon channel, gate metal or fixed charge, and the layer was put at the interface by hand. The potentials have no explicit long-range electrostatics. PET-MAD's energies favour large dipoles more than r²SCAN's do, so it probably exaggerates differences between layers. The slab's free faces can set its gap. The melt's height is fixed by an assumed volume for each oxide, which the added thickness mostly repeats.", "note": "This is one small glass. Its step scatters from glass to glass by 0.6 to 1.2 V, depending on the layer, so only the mean of many is a prediction. A state's shares are as the DFT code divides it among the atoms, and another division would give other shares.", "zero_of_the_shifts": "The blank only adds HfO₂ to HfO₂, which should shift nothing, yet its vacuum step lies 0.26 ± 0.05 V from that of the stack with no layer, for an unknown cause. So the zero of these shifts is unsure by about that much, and those from the blank were mostly more negative than the measured ones. This layer's mean shift is negative from the blank and positive from the stack with no layer, so the calculation doesn't show which way it moves a threshold.", "threshold_shift_of_all_cells_V": {"mean": -0.152, "standard_error": 0.068, "cells": 128, "mean_from_the_stack_with_no_layer": 0.113}, "r2SCAN": {"vacuum_step_hafnia_less_silica_eV": -0.852, "slab_gap_eV": 3.884, "highest_filled_state_shares": {"O": 0.95, "Si": 0.0, "Hf": 0.05, "Zr": 0.0, "Ga": 0.0}, "lowest_empty_state_shares": {"O": 0.38, "Si": 0.0, "Hf": 0.2, "Zr": 0.41, "Ga": 0.0}, "threshold_shift_V": -0.788, "largest_force_left_eV_per_angstrom": 0.333, "dopants": {"Ga": {"effective_coordination_number": 4.71, "oxygen_bond_angstrom": 1.902, "share_of_its_oxygens_on_Si": 0.11, "share_of_its_oxygens_on_Hf": 0.78}, "Zr": {"effective_coordination_number": 5.49, "oxygen_bond_angstrom": 2.096, "share_of_its_oxygens_on_Si": 0.17, "share_of_its_oxygens_on_Hf": 0.75}}, "Si_O_Si_bridges": 44, "oxygens_on_one_Si": 8, "O_O_bonds": 0}, "HSE06_on_that_structure": {"vacuum_step_hafnia_less_silica_eV": -0.889, "slab_gap_eV": 4.923}, "structure_from_the_learned_potentials": {"cell_angstrom": [10.5, 10.5, 29.0], "elements": "O O Si O Si O Si O O O O Si O Si O O Si O O O O O O Si O O O O Si O O O Si Si Si O O Si O O Si O Si O O Si Si O O Si O Si Si O Si Si O O O O O O O O O O O Si O O Si Si O O Hf Hf O O O Hf Hf O O O O Hf Hf O Hf O Hf Hf O O O O O O O Hf Hf O O O O O O O O O Hf Hf O O O Hf Hf O O Hf O Hf O O O O Hf O Hf Hf O Hf Hf O O O O O Hf O Hf O O O O Zr O O O O O Zr Zr O O Zr O Zr O O O Ga O O Ga O Zr", "tags": "00001100111011010101000000110000100001011011001110101111010001100100101011122122111212212221211121221111211112211212122221222111222112221212122111111111111111111111111", "positions_angstrom": [[2.664, 7.051, 7.632], [5.564, 3.476, 8.103], [6.219, 0.589, 7.133], [2.446, 10.055, 9.043], [4.264, 4.007, 11.966], [0.264, 10.418, 10.147], [6.163, 3.412, 6.602], [1.375, 8.033, 5.599], [8.227, 10.072, 10.096], [6.679, 6.598, 10.219], [10.156, 9.467, 14.59], [8.824, 4.387, 7.421], [3.914, 5.016, 14.902], [5.552, 9.855, 11.867], [7.292, 1.156, 8.245], [0.473, 6.798, 12.541], [5.41, 6.345, 6.109], [4.077, 7.084, 9.988], [6.736, 7.254, 5.8], [9.303, 0.81, 12.199], [0.376, 8.959, 7.85], [8.032, 5.595, 8.1], [9.531, 3.603, 8.661], [0.558, 3.048, 8.683], [3.46, 4.846, 8.681], [6.916, 9.828, 6.398], [4.889, 3.042, 13.092], [5.705, 10.421, 10.324], [0.179, 8.973, 6.252], [4.008, 6.889, 5.415], [3.392, 2.081, 8.703], [5.607, 4.732, 5.785], [1.319, 2.949, 11.819], [7.649, 8.38, 6.591], [3.836, 6.4, 8.559], [9.908, 4.815, 6.28], [5.872, 1.86, 6.136], [10.366, 3.633, 14.187], [5.21, 6.528, 7.708], [1.083, 7.966, 10.191], [7.751, 1.293, 12.342], [7.77, 8.082, 8.201], [5.297, 6.844, 11.048], [9.273, 6.761, 10.173], [9.162, 8.438, 5.953], [3.307, 0.58, 8.081], [7.939, 6.787, 9.203], [8.978, 4.225, 14.851], [10.221, 2.09, 14.809], [0.934, 4.253, 6.174], [2.624, 3.913, 12.098], [4.21, 3.451, 8.967], [7.08, 0.675, 9.804], [4.392, 0.044, 12.735], [1.057, 9.312, 9.268], [9.5, 10.16, 11.077], [0.987, 2.714, 5.553], [4.656, 3.422, 10.511], [1.383, 4.032, 7.704], [1.86, 5.415, 5.541], [4.829, 0.07, 7.829], [1.06, 2.958, 10.211], [7.317, 1.879, 10.88], [2.594, 0.757, 6.626], [7.766, 3.491, 6.621], [6.902, 10.41, 12.663], [0.278, 0.039, 5.746], [2.464, 6.873, 6.012], [5.459, 8.225, 11.899], [0.528, 1.597, 7.934], [10.378, 7.447, 11.175], [1.073, 1.298, 6.405], [7.76, 2.34, 17.589], [1.041, 4.533, 14.79], [8.682, 5.668, 19.522], [2.534, 8.993, 23.164], [1.064, 8.996, 21.771], [4.649, 7.541, 16.788], [9.034, 9.004, 21.564], [2.536, 1.991, 23.164], [8.728, 9.129, 19.408], [2.606, 0.85, 19.206], [9.885, 5.38, 17.744], [1.388, 0.244, 23.585], [2.311, 3.423, 17.026], [2.535, 5.489, 23.162], [10.452, 3.742, 22.048], [4.998, 3.838, 19.959], [7.788, 5.494, 23.148], [3.833, 7.242, 23.534], [5.198, 7.243, 22.058], [6.258, 3.688, 18.227], [3.832, 0.242, 23.539], [4.714, 5.019, 17.723], [9.904, 9.072, 17.621], [7.686, 0.374, 19.293], [9.035, 1.993, 21.566], [2.465, 3.645, 19.701], [1.067, 5.492, 21.765], [5.196, 0.243, 22.061], [3.638, 5.369, 19.472], [6.781, 4.292, 16.062], [7.931, 0.314, 15.83], [7.278, 5.79, 17.962], [3.78, 8.997, 21.578], [4.872, 5.565, 11.987], [10.145, 7.275, 19.681], [7.555, 7.491, 19.757], [7.547, 2.304, 13.528], [6.31, 8.994, 21.765], [5.199, 3.742, 22.058], [1.002, 3.904, 18.339], [0.003, 2.046, 18.096], [6.312, 1.991, 21.772], [7.205, 7.066, 15.486], [10.453, 7.243, 22.047], [5.854, 7.838, 18.464], [9.085, 7.246, 23.516], [6.642, 0.241, 23.583], [7.787, 8.994, 23.15], [9.038, 5.495, 21.563], [8.421, 5.65, 16.203], [1.388, 3.743, 23.585], [9.083, 0.246, 23.527], [3.784, 1.99, 21.578], [5.927, 1.909, 15.729], [1.1, 0.216, 18.287], [1.894, 5.889, 18.558], [7.79, 1.992, 23.154], [10.45, 0.246, 22.051], [3.832, 3.739, 23.534], [7.872, 2.383, 15.466], [8.901, 2.049, 19.388], [6.312, 5.494, 21.764], [6.643, 3.747, 23.579], [1.39, 7.24, 23.58], [5.142, 9.632, 18.587], [9.083, 3.745, 23.519], [0.703, 7.292, 17.724], [3.784, 5.489, 21.578], [0.768, 7.778, 14.303], [1.066, 1.994, 21.769], [6.644, 7.245, 23.578], [10.211, 0.152, 19.884], [1.476, 1.482, 12.514], [6.15, 0.41, 17.385], [4.791, 6.993, 19.903], [10.142, 3.856, 19.953], [7.678, 3.795, 19.645], [9.642, 8.753, 11.839], [7.386, 8.944, 17.574], [4.66, 1.391, 14.216], [3.091, 9.069, 16.282], [9.828, 7.141, 15.756], [0.004, 3.604, 12.572], [8.574, 8.932, 15.908], [5.172, 1.927, 18.406], [5.29, 5.811, 15.919], [1.848, 7.324, 15.968], [2.222, 9.216, 14.272], [2.019, 8.79, 18.104], [2.625, 3.785, 15.304], [1.698, 0.183, 16.337], [2.832, 1.982, 14.708], [3.696, 2.219, 19.608], [4.683, 10.258, 15.893], [1.155, 0.617, 14.327]]}, "structure_after_r2SCAN": {"cell_angstrom": [10.5, 10.5, 29.0], "elements": "O O Si O Si O Si O O O O Si O Si O O Si O O O O O O Si O O O O Si O O O Si Si Si O O Si O O Si O Si O O Si Si O O Si O Si Si O Si Si O O O O O O O O O O O Si O O Si Si O O Hf Hf O O O Hf Hf O O O O Hf Hf O Hf O Hf Hf O O O O O O O Hf Hf O O O O O O O O O Hf Hf O O O Hf Hf O O Hf O Hf O O O O Hf O Hf Hf O Hf Hf O O O O O Hf O Hf O O O O Zr O O O O O Zr Zr O O Zr O Zr O O O Ga O O Ga O Zr", "tags": "00001100111011010101000000110000100001011011001110101111010001100100101011122122111212212221211121221111211112211212122221222111222112221212122111111111111111111111111", "positions_angstrom": [[2.664, 7.051, 7.632], [5.564, 3.476, 8.103], [6.219, 0.589, 7.133], [2.446, 10.055, 9.043], [4.239, 4.193, 11.901], [0.295, 10.458, 10.134], [6.163, 3.412, 6.602], [1.375, 8.033, 5.599], [8.283, 10.057, 10.099], [6.668, 6.666, 10.213], [9.799, 9.906, 14.412], [8.824, 4.387, 7.421], [3.432, 5.283, 14.718], [5.56, 9.954, 11.837], [7.292, 1.156, 8.245], [0.424, 6.824, 12.53], [5.41, 6.345, 6.109], [4.069, 7.146, 9.958], [6.736, 7.254, 5.8], [9.316, 0.93, 12.147], [0.376, 8.959, 7.85], [8.032, 5.595, 8.1], [9.531, 3.603, 8.661], [0.558, 3.048, 8.683], [3.46, 4.846, 8.681], [6.916, 9.828, 6.398], [4.804, 3.3, 13.083], [5.75, 10.393, 10.263], [0.179, 8.973, 6.252], [4.008, 6.889, 5.415], [3.392, 2.081, 8.703], [5.607, 4.732, 5.785], [1.319, 3.2, 11.827], [7.649, 8.38, 6.591], [3.836, 6.4, 8.559], [9.908, 4.815, 6.28], [5.872, 1.86, 6.136], [10.179, 3.88, 14.326], [5.21, 6.528, 7.708], [1.078, 7.982, 10.175], [7.732, 1.374, 12.262], [7.77, 8.082, 8.201], [5.291, 6.969, 11.022], [9.238, 6.831, 10.188], [9.162, 8.438, 5.953], [3.307, 0.58, 8.081], [7.925, 6.797, 9.195], [8.743, 4.598, 14.619], [9.819, 2.334, 14.732], [0.934, 4.253, 6.174], [2.61, 4.188, 11.931], [4.21, 3.451, 8.967], [7.118, 0.636, 9.769], [4.386, 0.249, 12.564], [1.056, 9.328, 9.259], [9.542, 10.23, 11.077], [0.987, 2.714, 5.553], [4.681, 3.506, 10.502], [1.383, 4.032, 7.704], [1.86, 5.415, 5.541], [4.829, 0.07, 7.829], [0.984, 3.107, 10.229], [7.334, 1.882, 10.772], [2.594, 0.757, 6.626], [7.766, 3.491, 6.621], [6.949, 10.455, 12.609], [0.278, 0.039, 5.746], [2.464, 6.873, 6.012], [5.429, 8.326, 11.906], [0.528, 1.597, 7.934], [10.381, 7.469, 11.158], [1.073, 1.298, 6.405], [7.49, 3.0, 17.249], [0.686, 4.504, 15.452], [8.213, 6.131, 19.128], [2.011, 9.53, 22.76], [0.541, 9.533, 21.366], [4.322, 7.977, 16.198], [8.512, 9.541, 21.159], [2.013, 2.528, 22.759], [8.218, 9.588, 19.024], [2.186, 1.299, 18.942], [9.452, 5.855, 17.398], [0.866, 0.782, 23.18], [2.485, 3.721, 17.308], [2.012, 6.026, 22.757], [9.929, 4.28, 21.644], [4.441, 4.319, 19.509], [7.266, 6.032, 22.744], [3.31, 7.779, 23.129], [4.675, 7.781, 21.654], [5.788, 4.137, 17.858], [3.309, 0.779, 23.134], [4.463, 5.72, 17.378], [9.455, 9.555, 17.296], [7.202, 0.871, 18.828], [8.512, 2.531, 21.162], [1.82, 4.247, 19.566], [0.544, 6.029, 21.361], [4.673, 0.78, 21.656], [3.134, 5.85, 19.079], [6.396, 4.784, 15.597], [7.449, 0.757, 15.617], [6.909, 6.338, 17.506], [3.258, 9.534, 21.174], [4.881, 5.723, 11.993], [9.658, 7.778, 19.307], [7.05, 7.934, 19.416], [7.434, 2.52, 13.271], [5.788, 9.532, 21.36], [4.676, 4.28, 21.653], [0.572, 4.373, 17.947], [-0.328, 2.506, 17.758], [5.79, 2.529, 21.367], [6.944, 7.583, 15.041], [9.931, 7.781, 21.642], [5.431, 8.088, 18.016], [8.563, 7.784, 23.112], [6.12, 0.778, 23.178], [7.265, 9.532, 22.745], [8.516, 6.033, 21.159], [8.067, 6.114, 15.823], [0.865, 4.281, 23.18], [8.561, 0.783, 23.122], [3.262, 2.527, 21.173], [5.505, 2.366, 15.535], [0.694, 0.64, 18.034], [1.461, 6.328, 18.062], [7.267, 2.53, 22.749], [9.927, 0.783, 21.646], [3.31, 4.276, 23.129], [7.441, 2.839, 15.197], [8.49, 2.54, 18.995], [5.79, 6.032, 21.359], [6.12, 4.284, 23.175], [0.868, 7.778, 23.175], [4.524, 9.872, 17.97], [8.56, 4.282, 23.115], [0.218, 7.758, 17.379], [3.262, 6.027, 21.173], [0.448, 8.245, 14.048], [0.544, 2.532, 21.364], [6.122, 7.782, 23.173], [9.679, 0.677, 19.504], [1.457, 1.701, 12.4], [5.705, 0.778, 17.11], [4.262, 7.504, 19.491], [9.642, 4.372, 19.49], [7.129, 4.329, 19.306], [9.758, 8.84, 11.896], [6.934, 9.336, 17.261], [4.274, 1.625, 14.051], [2.782, 9.45, 16.162], [9.512, 7.585, 15.482], [0.173, 3.936, 12.78], [8.133, 9.385, 15.563], [4.818, 2.334, 18.126], [4.913, 6.242, 15.404], [1.498, 7.816, 15.704], [1.897, 9.654, 14.026], [1.568, 9.205, 17.881], [2.474, 3.964, 15.504], [1.373, 0.59, 16.132], [2.493, 2.357, 14.601], [3.106, 2.842, 19.091], [4.299, 10.673, 15.546], [0.796, 0.939, 14.179]]}, "run_times": ["melt and quench of 2 cells with the learned potential PET-MAD, 64 runs (167 atoms): 3,161 to 8,061 s each on 4 vCPUs (AMD EPYC).", "r²SCAN relaxation, 128 runs (167 atoms): 102 to 1,540 s each on 16 vCPUs (AMD EPYC, Intel Xeon).", "HSE06 single point, 4 runs (167 atoms): 429 to 644 s each on 16 vCPUs (AMD EPYC)."]}